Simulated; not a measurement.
{"formula": "Ca9Sn3N2", "space_group": "P-3m1", "property": "surface energy and work function", "of": {"face": "(1 0 -1 1)", "terminations": ["Ca6N2, with Ca at 2.32 Å beneath it as cut", "Ca, with CaSn3 at 0.15 Å beneath it as cut"]}, "method": {"name": "r²SCAN on a slab", "program": "dft", "known_error": "In our r²SCAN tests on four faces of Fe and Ni, work functions were 0.25 to 1.0 eV too low, and Fe's mean surface energy matched measurement; other magnets' are untested."}, "notes": ["The slab was started in the crystal's magnetic order, and no other was tried at the face.", "The surface stress is rough: in our test on one face of a metal, it went from 0.8 to 1.9 N/m with the mesh and the thickness.", "The cut breaks 16.4 Ca–Sn (3.46 to 3.53 Å) and 2.7 Ca–N (2.32 to 2.47 Å) bonds per nm², for the two new faces together.", "The slab's two sides differ, so its energy and stress are their means, and any pair of numbers is in the order of the terminations.", "The slab is bare and stoichiometric. A learned potential (PET-OMat) chose its cut and starting positions, from which r²SCAN relaxed it, with its middle held. A reconstruction may have been missed, and no other thickness was tried.", "The values leave out spin–orbit coupling.", "The remaining notes are on the crystal's structure and ground state.", "r²SCAN can give a metal moments that are too large, or that the real one lacks, and can choose the wrong order."], "caution": "Some of these results are doubtful; see the notes after them.", "values": {"mean_surface_energy_J_per_m2": 0.83, "work_function_eV": [2.8, 3.27], "mean_tensile_surface_stress_averaged_over_directions_N_per_m": 0.0, "outer_atoms_move_out_from_slab_middle_A": [{"Ca": -0.12, "N": -0.14}, {"Ca": 0.12}]}, "structure": {"cell": {"a": 6.966, "c": 8.562}, "sites": [["Ca", "3e", 0.5, 0, 0], ["Ca", "6i", 0.1751, 0.8249, 0.3203], ["Sn", "1a", 0, 0, 0], ["Sn", "2d", "1/3", "2/3", 0.661], ["N", "2d", "1/3", "2/3", 0.1667]], "relaxed_in": "r²SCAN", "starting_structure": "a calculated one from the Alexandria database", "slab": {"atoms": 42, "thickness_A": 14.8, "surface_cell": {"a": 6.97, "b": 11.04, "gamma": 71.6}}}, "ground_state": {"method": "r²SCAN", "program": "dft", "energy_above_hull_meV_per_atom": 0, "magnetic_order": "ferromagnetic"}, "notes_on_the_results": {"notes": ["The final run, on a finer mesh than the relaxation's, leaves forces of up to 0.08 eV/Å, so the moves are rough."]}, "run_times": {"this_property": ["The learned potential PET-OMat, first guess at the structure, which DFT may not use (14 atoms): 9 s on 4 vCPUs (Intel Xeon).", "The learned potential PET-OMat, screening and relaxations of candidate slabs, 3 runs (at most 96 atoms): from 48 s (1 face) to 3.0 min (12 faces) on 16 vCPUs, summing to 5.6 min.", "r²SCAN relaxation in a fixed cell, 4 runs (spin-polarised, cell with vacuum): from 48 s (28 atoms, 36 k-points, 4 steps) to 6.2 min (42 atoms, 36 k-points, 5 steps) on 16 vCPUs, summing to 14 min.", "r²SCAN single point, 8 runs (spin-polarised): from 43 s (14 atoms, 8×8×8 k-mesh) to 8.3 min (56 atoms, 32 k-points, cell with vacuum) on 16 vCPUs (Intel Xeon), summing to 33 min.", "Together these used 14 vCPU-hours.", "These runs were for 4 cuts of its faces together."]}}